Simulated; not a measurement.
{"formula": "Ca3Pd2Sb2", "space_group": "Pbcm", "property": "relaxed structure and formation energy", "method": {"name": "r²SCAN", "program": "dft", "known_error": "On compounds other than oxides and halides in our tests, it missed measured formation enthalpies by 0.06 eV per atom and volumes by 1.6% on average. Its competing phases and elements may have used any of our builds. Put on one zero, their energies agreed within 0.13 meV per atom in nine of ten, but about one magnetic run in fifty ended in another state."}, "notes": ["A learned potential took the relaxation's first steps, and DFT finished it. No distortion of lower symmetry was looked for, except any that an order of spins or orbitals brings, so the crystal may be unstable against one.", "The values with spin–orbit coupling rest on a further run, with no atom moved. All the others leave it out.", "The hull is built from a list of measured and predicted phases of these elements, in the same method. Most of those were relaxed by a learned potential and then loosely by DFT, which in a few left the potential's cell as it was.", "In our tests the cohesive energies of 22 transition metals missed by 0.4 eV per atom on average, and a compound carries its elements' errors in proportion.", "A label such as Ca1 counts that element's sites, in the structure's order.", "The formation energy is relative to fcc Ca, fcc Pd (ferromagnetic in r²SCAN, unlike the real metal; the moments lower that metal by about 10 meV per Pd atom) and rhombohedral Sb.", "Our list of phases has no other structure of this formula, so none was compared."], "caution": "Some of these results are doubtful; see the notes after them.", "structure": {"cell": {"a": 5.765, "b": 8.535, "c": 13.853}, "sites": [["Ca", "4d", 0.1456, 0.2372, 0.25], ["Ca", "8e", 0.3532, 0.6026, 0.0995], ["Pd", "8e", 0.1141, 0.5423, 0.5892], ["Sb", "4c", 0.1853, 0.25, 0], ["Sb", "4d", 0.3547, 0.8895, 0.25]], "relaxed_in": "r²SCAN", "before_relaxation": {"source": "a calculated one from the Alexandria database", "space_group": "Pbcm", "cell": {"a": 5.827, "b": 8.551, "c": 13.893}, "sites": [["Ca", "4d", 0.1425, 0.2386, 0.25], ["Ca", "8e", 0.3544, 0.6036, 0.0998], ["Pd", "8e", 0.1142, 0.5433, 0.5896], ["Sb", "4c", 0.1838, 0.25, 0], ["Sb", "4d", 0.3583, 0.8905, 0.25]]}}, "values": {"formation_energy_eV_per_atom": -1.038, "energy_above_hull_meV_per_atom": 6, "cohesive_energy_eV_per_atom": 3.83, "band_gap_eV": 0.0, "states_at_fermi_level_per_eV_per_atom": 0.19, "unenhanced_sommerfeld_coefficient_mJ_per_K2_per_mol_of_atoms": 0.45, "density_g_per_cm3": 5.62, "volume_Å3_per_atom": 24.34, "magnetic_order": "none", "formation_energy_with_spin_orbit_eV_per_atom": -1.034, "band_gap_with_spin_orbit_eV": 0.0, "states_at_fermi_level_with_spin_orbit_per_eV_per_atom": 0.19, "dimensions_of_bonding": 3, "is_polar": false, "nearest_neighbours_Å": {"Pd–Sb": 2.69, "Ca–Pd": 2.97, "Ca–Sb": 3.16}, "neighbours": {"Ca1": "5 Sb (2 at 3.16, 1 at 3.20 and 2 at 3.47 Å), 4 Pd (2 at 3.27 and 2 at 3.28 Å) and 4 Ca (2 at 3.73 and 2 at 3.74 Å)", "Ca2": "4 Pd at 2.97 to 3.33 Å, 5 Sb at 3.22 to 3.62 Å and 4 Ca (1 at 3.68, 2 at 3.73 and 1 at 3.74 Å)", "Pd": "3 Sb (1 at 2.69, 1 at 2.77 and 1 at 2.81 Å), 1 Pd at 2.89 Å and 6 Ca at 2.97 to 3.33 Å", "Sb1": "4 Pd (2 at 2.77 and 2 at 2.81 Å) and 6 Ca (2 at 3.25, 2 at 3.45 and 2 at 3.47 Å) [2 more Ca at 3.62 Å]", "Sb2": "2 Pd at 2.69 Å (112° apart) and 7 Ca at 3.16 to 3.24 Å"}, "lowest_mixture_of_other_formulas": [{"formula": "Ca3PdSb2", "space_group": "Pnma", "share_of_atoms": 0.571, "formation_energy_eV_per_atom": -1.141, "structure_is_from": "Alexandria"}, {"formula": "CaPdSb", "space_group": "Pnma", "share_of_atoms": 0.286, "formation_energy_eV_per_atom": -1.014, "structure_is_from": "the Materials Project"}, {"formula": "CaPd2", "space_group": "Fd-3m", "share_of_atoms": 0.143, "formation_energy_eV_per_atom": -0.716, "structure_is_from": "the Materials Project"}], "energy_above_that_mixture_meV_per_atom": 6}, "notes_on_the_results": {"notes": ["The states at the Fermi level are averaged over about 0.1 eV. Its bands overlap so little that this average may be what gives it most of them, so they and the Sommerfeld coefficient are only rough.", "The relaxed crystal is itself among the listed phases, one from Alexandria.", "No moments survive from a start with parallel spins.", "It has no gap, as the valence and conduction bands overlap, by at least 0.17 eV.", "With spin–orbit coupling it has no gap, as the valence and conduction bands overlap by at least 0.16 eV. Without it there is none, as they overlap by at least 0.17 eV. The two overlaps come from different k-points, so a change in them needn't all be the coupling's.", "Its bands, in r²SCAN, touch or overlap only slightly, and that functional can close a real gap."]}, "run_times": {"relaxation_and_ground_state": ["The learned potential PET-MAD, first guess at the structure, which DFT may not use (28 atoms): 11 s on 4 vCPUs (Intel Xeon).", "r²SCAN single point (28 atoms, 18 k-points, spin-polarised): 67 s on 4 vCPUs (Intel Xeon).", "r²SCAN single point, 3 runs (28 atoms): from 13 s (48 k-points, light settings) to 40 s (140 k-points) on 16 vCPUs (Intel Xeon), summing to 80 s.", "r²SCAN relaxation (28 atoms, 60 k-points, 5 steps): 40 s on 16 vCPUs (Intel Xeon).", "r²SCAN single point with band energies, 3 runs (28 atoms, 105 k-points): from 41 s (bands at 20 k-points) to 45 s (bands at 34 k-points) on 16 vCPUs, summing to 2.1 min.", "r²SCAN single point with density of states (28 atoms, 32 k-points, 256-point k-mesh for the density of states): 36 s on 16 vCPUs (Intel Xeon).", "r²SCAN+SOC single point with density of states (28 atoms, 32 k-points, 256-point k-mesh for the density of states): 3.3 min on 16 vCPUs (Intel Xeon).", "r²SCAN+SOC single point with band energies (28 atoms, 32 k-points, bands at 11 k-points): 82 s on 16 vCPUs (Intel Xeon).", "Together these used 2.6 vCPU-hours."]}}